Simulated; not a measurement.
{"formula": "LaRhGa3", "space_group": "Cmcm", "property": "electric field gradients and quadrupole couplings", "method": {"name": "r²SCAN", "program": "dft", "known_error": "In our tests on 74 crystals, 83 quadrupole couplings of various elements lay typically 10% from the measured ones, and within 25% four times in five, though small ones can be far off."}, "notes": ["The gradients are for atoms at rest. Vzz is the tensor's principal value of largest size. A coupling is the size of eQVzz/h, for the isotope's tabulated quadrupole moment Q (Stone, IAEA, INDC(NDS)-0833, 2021). A site's number counts its element's sites in the structure's order."], "caution": "Some of these results are doubtful; see the notes after them.", "values": {"sites": {"La": {"Vzz_1e21_V_per_m2": -4.72, "asymmetry": 0.04, "isotope": "139La", "quadrupole_coupling_size_MHz": 23.5, "highest_NQR_line_MHz": 5.04}, "Rh": {"Vzz_1e21_V_per_m2": -3.92, "asymmetry": 0.69}, "Ga1": {"Vzz_1e21_V_per_m2": -2.27, "asymmetry": 0.2, "Vzz_axis": "along b (towards a neighbouring Rh)", "isotope": "69Ga", "quadrupole_coupling_size_MHz": 9.39, "highest_NQR_line_MHz": 4.72}, "Ga2": {"Vzz_1e21_V_per_m2": 3.23, "asymmetry": 0.56, "Vzz_axis": "at 60° to its shortest bond (to Rh)", "isotope": "69Ga", "quadrupole_coupling_size_MHz": 13.3, "highest_NQR_line_MHz": 7.01}}}, "structure": {"cell": {"a": 6.421, "b": 10.323, "c": 5.868}, "sites": [["La", "4c", 0, 0.2325, 0.25], ["Rh", "4c", 0, 0.9019, 0.25], ["Ga", "4c", 0, 0.6641, 0.25], ["Ga", "8e", 0.2772, 0, 0]], "relaxed_in": "r²SCAN", "starting_structure": "a calculated one, made by putting other elements into a structure from the Materials Project or the Crystallography Open Database and relaxing it with the learned potential PET-OMat"}, "ground_state": {"method": "r²SCAN", "program": "dft", "energy_above_hull_meV_per_atom": 0, "magnetic_order": "none"}, "notes_on_the_results": {"notes": ["By Löwdin's projections, Ga1's p orbital along the axis of Vzz holds 0.75 electrons, and the two across it 0.74 each on average; Ga2's p orbital along the axis of Vzz holds 0.65 electrons, and the two across it 0.73 each on average. These counts move charge from anions to cations, so they compare only between sites with like neighbours, and to about 0.03 electron. In our tests an imbalance of under 0.2 electron followed the gradient poorly.", "At La and Rh, a coarser mesh of k-points may change the gradient by up to a quarter, or by 0.04 × 10²¹ V/m² where it is small."]}, "run_times": {"this_property": ["r²SCAN single point with electric field gradients, 2 runs (10 atoms): 15 s (1,024 k-points) and 31 s (2,112 k-points) on 16 vCPUs (AMD EPYC).", "r²SCAN single point (10 atoms, 448 k-points): 34 s on 4 vCPUs (AMD EPYC).", "Together these used 15 vCPU-minutes."]}}